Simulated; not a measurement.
{"formula": "Cs2TbDyS4", "space_group": "P-3m1", "property": "relaxed structure and formation energy", "method": {"name": "r²SCAN+rVV10", "program": "our DFT code"}, "notes": ["A learned potential took the relaxation's first steps, and DFT finished it. No distortion of lower symmetry was looked for, except any that an order of spins or orbitals brings, so the crystal may be unstable against one.", "The hull is built from a list of measured and predicted phases of these elements, in the same method. Most of those were relaxed by a learned potential and then loosely by DFT, which in a few left the potential's cell as it was.", "A label such as S1 counts that element's sites, in the structure's order.", "The formation energy is relative to bcc Cs, hcp Tb (taken without spin, though weak 5d moments would lower that metal by about 20 meV per atom in r²SCAN with 4f frozen), hcp Dy (taken without spin, though weak 5d moments would lower that metal by about 20 meV per atom in r²SCAN with 4f frozen) and orthorhombic S₈.", "Our list of phases has no other structure of this formula, so none was compared.", "Tb and Dy are calculated as trivalent, with their 4f electrons held in the core, so those moments and levels are left out. Their PAW files are pslibrary's, regenerated with an added f projector that was set by agreement with VASP.", "Holding 4f in the core leaves false steps in formation energy from one lanthanide to the next. The energy above the hull mostly cancels these steps. A frozen 4f shell overstates the lanthanides' contraction. In our r²SCAN tests against measured cells, insulators' volumes were typically 2% too large with Pr or Nd and 1 to 2% too small with Dy to Tm, against 0.5% too large with Y, La or Lu.", "The gap in r²SCAN+rVV10 is usually too narrow, but the 4f levels that are left out, above all Pr's and Tb's, can really lie inside a wide gap, and make the real one narrower still."], "structure": {"cell": {"a": 4.062, "c": 16.014}, "sites": [["Cs", "2d", "1/3", "2/3", 0.2505], ["Tb", "1a", 0, 0, 0], ["Dy", "1b", 0, 0, 0.5], ["S", "2d", "1/3", "2/3", 0.5913], ["S", "2d", "1/3", "2/3", 0.9076]], "relaxed_in": "r²SCAN+rVV10", "before_relaxation": {"source": "a calculated one from the Open Quantum Materials Database", "space_group": "P-3m1", "cell": {"a": 4.098, "c": 16.147}, "sites": [["Cs", "2d", "1/3", "2/3", 0.25], ["Tb", "1a", 0, 0, 0], ["Dy", "1b", 0, 0, 0.5], ["S", "2d", "1/3", "2/3", 0.5911], ["S", "2d", "1/3", "2/3", 0.9087]]}}, "values": {"formation_energy_eV_per_atom": -2.179, "energy_above_hull_meV_per_atom": 0, "band_gap_eV": 2.48, "gap_is_direct": false, "least_direct_gap_eV": 3.07, "density_g_per_cm3": 5.19, "volume_Å3_per_atom": 28.6, "magnetic_order_without_4f_moments": "none", "dimensions_of_bonding": 3, "is_polar": false, "nearest_neighbours_Å": {"Dy–S": 2.76, "Tb–S": 2.77, "Cs–S": 3.45}, "neighbours": {"Cs": "6 S at 3.45 Å [distorted CsS₆ trigonal prism]", "Tb": "6 S at 2.77 Å [TbS₆ octahedron, angles 86 to 94°]", "Dy": "6 S at 2.76 Å [DyS₆ octahedron, angles 85 to 95°]", "S1": "3 Dy at 2.76 Å and 3 Cs at 3.45 Å", "S2": "3 Tb at 2.77 Å and 3 Cs at 3.45 Å"}, "lowest_mixture_of_other_formulas": [{"formula": "CsDyS2", "space_group": "P6_3/mmc", "share_of_atoms": 0.5, "formation_energy_eV_per_atom": -2.181, "structure_is_from": "the Materials Project"}, {"formula": "CsTbS2", "space_group": "P6_3/mmc", "share_of_atoms": 0.5, "formation_energy_eV_per_atom": -2.178, "structure_is_from": "the Materials Project"}], "energy_above_that_mixture_meV_per_atom": 0}, "notes_on_the_results": {"notes": ["Through its 6 S, Tb shares edges with 6 Tb. Through its 6 S, Dy shares edges with 6 Dy. That count leaves out Cs.", "No moments survive from a start with parallel spins.", "The band gap is indirect, from Γ to M. The least direct gap lies at M."], "on_the_method": {"known_error": "On compounds with a large volume per atom in our tests, it missed measured formation enthalpies by 0.06 eV per atom and volumes by 1.7% on average. Its competing phases and elements may have used any of our builds. Put on one zero, their energies agreed within 0.13 meV per atom in nine of ten, but about one magnetic run in fifty ended in another state."}}, "run_times": {"relaxation_and_ground_state": ["The learned potential PET-OMat, first guess at the structure, which DFT may not use (8 atoms): 8 s on 4 vCPUs (AMD EPYC).", "Our DFT code, r²SCAN+rVV10 single point, 2 runs (8 atoms): 11 s (225 k-points) and 12 s (72 k-points, spin-polarised) on 4 vCPUs (Intel Xeon).", "Our DFT code, r²SCAN+rVV10 relaxation (8 atoms, 72 k-points, 5 steps): 12 s on 4 vCPUs (Intel Xeon).", "Our DFT code, r²SCAN+rVV10 single point with band energies, 2 runs (8 atoms, 72 k-points): 6 s (bands at 11 k-points) and 19 s (bands at 59 k-points) on 4 vCPUs.", "Together these used 4.5 vCPU-minutes."]}}